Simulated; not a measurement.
{"formula": "K2SrTh2Mo6O24", "space_group": "P-1", "property": "orbital make-up of the electronic states", "method": {"name": "r²SCAN, with Löwdin's projections of the states", "program": "our DFT code", "known_error": "In our tests on 61 crystals, our DFT code and VASP agreed within 0.05 eV on a centre and 1 point on a share nine times in ten, but another choice of orbitals often changes a share by 10 to 60% of itself, and typically moves a centre by 0.1 eV, or by 0.3 for an early metal's d and 0.7 for a metal's p."}, "notes": ["Our DFT code projects the states on free atoms' orbitals, made orthogonal by Löwdin's method, and our own script averages over energy, so counts and shares are approximate.", "A shell's centre is the mean energy of the middle 80% of its filled states, over all its element's atoms, and its marks are the means around their 10% and 90% points. Its count includes its share of the bonds, so a formally empty shell has one too.", "What a shell has below the lowest energy that is counted, as in the 2s bands of N, O and F, is left out, so its count can be short.", "Energies are from the valence-band top, and states are counted down to −12 eV, or −17 for K 3p. A shell may have gaps between its marks, so its centre is a mean and needn't be a level. Weight in a distant band can pull a mark far out, and the centre too.", "The shares of the highest filled and the lowest empty state are means over any states that are degenerate with them. Those within 0.3 eV can differ, since a flatter band nearby can outweigh that state.", "In reality the 5f states of Th are much changed by spin–orbit coupling and by correlation, which are left out, so their figures are only a rough guide.", "The rest of the states lies in shells that aren't named, such as most elements' outer s, or in no orbital, as between the atoms. Most metals' empty p shells aren't projected on, so their neighbours' counts and shares take in part of that weight.", "The empty d shell of Sr is projected on for the shares, and not for the counts.", "The d shells of Sr and Th are wide enough to take in part of the neighbours' states, so their weight in the filled states can be too high.", "The f shell of Th is empty in the free atom, so its count is mixed in from other states, and its weight in the filled states depends much on the projection.", "r²SCAN puts the empty f levels of Th too low, so their share of the lowest empty states can be too high.", "These states are calculated without spin–orbit coupling, which would split Th 5f and Th 6d.", "The remaining notes are on the crystal's structure and ground state.", "The gap in r²SCAN is typically 20 to 30% too narrow, by our tests."], "values": {"filled_shells": {"K 3p": {"electrons_per_atom": 6.0, "centre_eV": -11.33, "lower_mark_eV": -11.4, "upper_mark_eV": -11.2}, "Th 6d": {"electrons_per_atom": 1.3, "centre_eV": -3.39, "lower_mark_eV": -5.1, "upper_mark_eV": -1.3}, "Th 5f": {"electrons_per_atom": 0.6, "centre_eV": -2.16, "lower_mark_eV": -4.3, "upper_mark_eV": -0.7}, "Mo 4d": {"electrons_per_atom": 3.3, "centre_eV": -4.13, "lower_mark_eV": -5.2, "upper_mark_eV": -2.6}, "O 2p": {"electrons_per_atom": 4.8, "centre_eV": -2.3, "lower_mark_eV": -4.7, "upper_mark_eV": -0.6}}, "shares_within_0.3_eV_of_the_valence_band_top_percent": {"O 2p": 95, "Mo 4d": 1, "Th 5f": 1, "the rest": 2}, "shares_within_0.3_eV_of_the_conduction_band_bottom_percent": {"Mo 4d": 59, "O 2p": 29, "Th 6d": 4, "Th 5f": 4, "the rest": 5}, "shares_of_the_highest_filled_state_percent": {"O 2p": 95, "Mo 4d": 2, "the rest": 2}, "shares_of_the_lowest_empty_state_percent": {"Mo 4d": 60, "O 2p": 28, "Th 5f": 5, "Th 6d": 3, "the rest": 4}}, "structure": {"cell": {"a": 7.996, "b": 8.303, "c": 16.005, "alpha": 101.59, "beta": 103.01, "gamma": 96.64}, "sites": [["K", "2i", 0.1439, -0.007, 0.1596], ["K", "2i", 0.2, 0.2216, 0.4398], ["Sr", "2i", 0.3372, 0.8695, 0.8404], ["Th", "2i", 0.0539, 0.4993, 0.1601], ["Th", "2i", 0.3112, 0.8084, 0.5023], ["Mo", "2i", 0.0879, 0.5512, 0.6482], ["Mo", "2i", 0.1433, 0.1743, 0.6678], ["Mo", "2i", 0.2264, 0.2517, 0.9972], ["Mo", "2i", 0.3903, 0.6666, 0.0202], ["Mo", "2i", 0.4595, 0.8685, 0.3154], ["Mo", "2i", 0.4804, 0.5081, 0.6619], ["O", "2i", 0.0401, 0.6737, 0.7456], ["O", "2i", 0.0521, 0.3238, 0.9221], ["O", "2i", 0.0544, 0.8843, 0.4182], ["O", "2i", 0.087, 0.3666, 0.73], ["O", "2i", 0.126, 0.043, 0.7372], ["O", "2i", 0.1253, 0.5495, 0.414], ["O", "2i", 0.1248, 0.2471, 0.0862], ["O", "2i", 0.133, 0.7085, 0.5917], ["O", "2i", 0.1895, 0.0458, 0.9379], ["O", "2i", 0.2111, 0.3866, 0.5985], ["O", "2i", 0.2136, 0.6574, 0.9222], ["O", "2i", 0.2486, 0.7633, 0.2547], ["O", "2i", 0.2716, 0.5417, 0.0759], ["O", "2i", 0.276, 0.052, 0.5964], ["O", "2i", 0.317, 0.4368, 0.2618], ["O", "2i", 0.3497, 0.6153, 0.728], ["O", "2i", 0.3845, 0.3875, 0.9398], ["O", "2i", 0.4116, 0.868, 0.0818], ["O", "2i", 0.4083, 0.2877, 0.7271], ["O", "2i", 0.4119, 0.9983, 0.417], ["O", "2i", 0.4699, 0.6921, 0.4062], ["O", "2i", 0.4576, 0.2589, 0.0613], ["O", "2i", 0.4837, 0.6369, 0.5858], ["O", "2i", 0.4957, 0.0297, 0.2643]], "relaxed_in": "r²SCAN", "starting_structure": "a measured one from the Crystallography Open Database"}, "ground_state": {"method": "r²SCAN", "program": "our DFT code", "energy_above_hull_meV_per_atom": 27, "magnetic_order": "none"}, "notes_on_the_results": {"notes": ["The highest energy at which K 3p holds most of the states is −11.19 eV, and the next band begins 5.60 eV above that."]}, "run_times": {"this_property": ["Our DFT code, r²SCAN single point with density of states, 2 runs (70 atoms, 36 k-points, 224-point k-mesh for the density of states): 11 to 16 min each on 16 vCPUs (Intel Xeon).", "Of these, the runs added for the analysis of the shells (methods run: r²SCAN) used 2.8 vCPU-hours.", "Of these, the runs added for the analysis of the band edges (methods run: r²SCAN) used 4.2 vCPU-hours.", "A calculation may also rest on runs that weren't added for it."]}}